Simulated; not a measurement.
{"formula": "ZnGa2AlAs4", "space_group": "I-42m", "property": "optical response and colour of a metal", "method": {"name": "r²SCAN", "program": "dft", "known_error": "In our tests on 21 metals, its reflectance near 633 nm missed the measured one by 4 percentage points in the median, but by 19 to 28 in copper, TiN and AuAl₂, and in an earlier test by 38 in VN."}, "notes": ["The spectrum is that of independent particles, without local fields or spin–orbit coupling. The free electrons' damping isn't calculated, but taken as 0.1 eV. The transitions between bands are smeared by 0.1 eV, and their lifetimes, which would smooth peaks and dips, are left out.", "A reflectance is a flat surface's at normal incidence, and the colour is that of its mirror reflection in daylight. They and ε are means over polarisations. The film is free-standing and has that mean ε, and the sunlight is AM1.5G. The sphere is far smaller than the wavelength, and a value for a range is a mean over photon energy. The dip is the lowest clear local minimum from 390 to 750 nm, and its place is only rough.", "The lowest plasmon is taken as the first energy at which ε₁ rises through zero with an ε₂ under 2, or under 5 if that zero is sharp. The strongest peak of energy loss can lie far higher. Over 8 eV ε₁ often grazes zero, so the plasmon can be many eV wide, and another zero could have counted. Its energy hasn't been tested against measurement."], "structure": {"cell": {"a": 5.652, "c": 11.344}, "sites": [["Zn", "2a", 0, 0, 0], ["Ga", "4d", 0, 0.5, 0.25], ["Al", "2b", 0, 0, 0.5], ["As", "8i", 0.2488, 0.2488, 0.1245]], "relaxed_in": "r²SCAN", "starting_structure": "a calculated one from the Alexandria database"}, "values": {"unscreened_plasma_energy_of_free_electrons_eV": 3.58, "polarisation_of_plasmon_and_onset": "none, as they are those of the mean ε", "lowest_plasmon_eV": 15.93, "interband_onset_eV": null, "reflectance_percent": {"450 nm": 31, "550 nm": 21, "633 nm": 15, "650 nm": 14}, "permittivity_at_633_nm": {"ε1": 4.9, "ε2": 1.2}, "dip_in_reflectance": {"wavelength_nm": 720, "reflectance_percent": 11}, "interband_ε2": {"0.5 eV": 4.4, "0.75 eV": 8.1, "1 eV": 8.2, "1.25 eV": 4.3, "1.5 eV": 2.4, "2 eV": 0.97, "3 eV": 5.3, "5 eV": 15}, "colour_CIELAB": {"L*": 53, "a*": -3, "b*": -15, "C*": 15}, "sunlight_absorbed_by_an_opaque_piece_percent": 66, "daylight_through_a_10_nm_film_percent": 78, "width_of_hyperbolic_range_eV": 0.0, "absorption_of_a_small_sphere_in_water_um2_per_um3": {"400 to 700 nm": 4.6, "700 to 1350 nm": 17}, "mean_interband_ε2_from_800_to_2500_nm": 6.0}, "ground_state": {"method": "r²SCAN", "program": "dft", "energy_above_hull_meV_per_atom": 64, "magnetic_order": "none"}, "notes_on_the_results": {"notes": ["The mean ε₁ first rises through zero at 1.45 eV, but with an ε₂ of 3.1 that is too damped to count as a plasmon. With such a loss a zero counts only if its width is under a fifth of its energy, and this one's width is 0.47 eV. The lowest zero that is sharp, or has little loss, is the plasmon at 15.93 eV.", "Up to 8 eV, the mean ε₂ of the transitions between bands has local peaks of 8.4 at 0.9 eV and 22 at 4.6 eV. It is already over 1 at 0.3 eV, the lowest energy that is looked at, so no onset is given. A clear window, in which it stays under 1 just above the plasmon, is looked for only where the plasmon lies under 5 eV.", "Between 0.5 and 5 eV, a small sphere of it in water absorbs with its most prominent peak at 1.32 eV, where its cross-section for each volume is 30 μm² per μm³ and ε is −1.5 + 3.5i for the polarisation that absorbs most. The sphere's plasmon needs ε₁ near −3.5 and a small ε₂.", "From 4.70 eV to 4.76 eV, ε₁ is negative for one polarisation and positive for another. But to count as hyperbolic it has to be larger in size than ε₂ in both, and no such range is 0.05 eV wide. Within that stretch it comes nearest at 4.74 eV, where ε is −0.59 + 18i across c and 0.89 + 22i along c."]}, "run_times": {"this_property": ["r²SCAN single point with independent-particle optics (8 atoms, 392 k-points, 196-point k-mesh for the optics, 103 bands, k·p interpolation between the k-points): 51 s on 4 vCPUs (AMD EPYC)."]}}